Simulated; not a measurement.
{"formula": "LaBi5", "space_group": "Cmmm", "property": "relaxed structure and formation energy", "method": {"name": "r²SCAN+rVV10", "program": "dft"}, "notes": ["A learned potential took the relaxation's first steps, and DFT finished it. No distortion of lower symmetry was looked for, except any that an order of spins or orbitals brings, so the crystal may be unstable against one.", "The hull is built from a list of measured and predicted phases of these elements, in the same method. Most of those were relaxed by a learned potential and then loosely by DFT, which in a few left the potential's cell as it was.", "Without spin–orbit coupling, which lowers free atoms of Tl, Pb, Bi and Po, the cohesive energy is too high.", "The states at the Fermi level are averaged over about 0.1 eV.", "A label such as Bi1 counts that element's sites, in the structure's order.", "The formation energy is relative to double hcp La and rhombohedral Bi."], "caution": "Some of these results are doubtful; see the notes after them.", "values": {"formation_energy_eV_per_atom": -0.352, "energy_above_hull_meV_per_atom": 91, "cohesive_energy_eV_per_atom": 3.18, "band_gap_eV": 0.0, "states_at_fermi_level_per_eV_per_atom": 0.51, "unenhanced_sommerfeld_coefficient_mJ_per_K2_per_mol_of_atoms": 1.21, "density_g_per_cm3": 10.5, "volume_Å3_per_atom": 31.2, "magnetic_order": "none", "formation_energy_with_spin_orbit_eV_per_atom": -0.352, "band_gap_with_spin_orbit_eV": 0.0, "states_at_fermi_level_with_spin_orbit_per_eV_per_atom": 0.65, "dimensions_of_bonding": 3, "is_polar": false, "nearest_neighbours_Å": {"Bi–Bi": 3.36, "La–Bi": 3.39}, "neighbours": {"La": "12 Bi (4 at 3.39, 4 at 3.48 and 4 at 3.75 Å) [cuboctahedron]", "Bi1": "4 La at 3.39 Å and 4 Bi at 3.41 Å", "Bi2": "8 Bi (2 at 3.41, 4 at 3.42 and 2 at 3.62 Å) and 2 La at 3.48 Å", "Bi3": "8 Bi (2 at 3.36, 4 at 3.42 and 2 at 3.62 Å) and 2 La at 3.75 Å"}, "lowest_mixture_of_other_formulas": [{"formula": "LaBi2", "space_group": "C2/m", "share_of_atoms": 0.5, "formation_energy_eV_per_atom": -0.887, "structure_is_from": "our own calculations"}, {"formula": "Bi", "share_of_atoms": 0.5}], "energy_above_that_mixture_meV_per_atom": 91}, "structure": {"cell": {"a": 4.894, "b": 16.353, "c": 4.679}, "sites": [["La", "2a", 0, 0, 0], ["Bi", "2c", 0.5, 0, 0.5], ["Bi", "4i", 0, 0.3483, 0], ["Bi", "4j", 0, 0.1795, 0.5]], "relaxed_in": "r²SCAN+rVV10", "before_relaxation": {"source": "a calculated one from the Alexandria database", "space_group": "Cmmm", "cell": {"a": 4.908, "b": 16.465, "c": 4.744}, "sites": [["La", "2a", 0, 0, 0], ["Bi", "2c", 0.5, 0, 0.5], ["Bi", "4i", 0, 0.3457, 0], ["Bi", "4j", 0, 0.1746, 0.5]]}}, "notes_on_the_results": {"notes": ["The values with spin–orbit coupling rest on a further run, with no atom moved. All the others leave it out. The coupling's change in the states at the Fermi level is only rough, above all near a band's edge, since its tetrahedra aren't corrected for the bands' curvature.", "Learned potentials relaxed some other structures of this formula and put them higher, and DFT didn't calculate them, so one may still be lower.", "No lower state came from starting with parallel or opposed spins."], "on_the_method": {"known_error": "On compounds with a large volume per atom in our tests, it missed measured formation enthalpies by 0.06 eV per atom and volumes by 1.7% on average. Its competing phases and elements may have used any of our builds. Put on one zero, their energies agreed within 0.13 meV per atom in nine of ten, but about one magnetic run in fifty ended in another state."}}, "run_times": {"relaxation_and_ground_state": ["The learned potential PET-MAD, first guess at the structure, which DFT may not use (6 atoms): 11 s on 4 vCPUs (Intel Xeon).", "r²SCAN+rVV10 single point, 9 runs (6 atoms): from 7 s (192 k-points, light settings) to 17 s (192 k-points, spin-polarised, light settings) on 4 vCPUs (AMD EPYC), summing to 1.8 min.", "r²SCAN+rVV10 single point, 2 runs (12 atoms, 96 k-points, spin-polarised, light settings): 7 to 8 s each on 16 vCPUs (AMD EPYC).", "r²SCAN+rVV10 relaxation (6 atoms, 224 k-points, 8 steps): 22 s on 16 vCPUs (Intel Xeon).", "r²SCAN+rVV10 single point with band energies (6 atoms, 224 k-points, bands at 202 k-points): 9 s on 16 vCPUs (AMD EPYC).", "r²SCAN+rVV10 single point with density of states (6 atoms, 100 k-points, 800-point k-mesh for the density of states): 10 s on 16 vCPUs (AMD EPYC).", "r²SCAN+rVV10+SOC single point with density of states (6 atoms, 100 k-points, 800-point k-mesh for the density of states): 18 s on 16 vCPUs (AMD EPYC).", "Together these used 28 vCPU-minutes."]}}